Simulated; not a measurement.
{"series": "Core levels after adsorption of Hacac on monoclinic HfO₂(001)", "what_changes": "how the surface is ended", "about": "These values are gathered from the members' own records, and the series may have further members that aren't given here. A pair of members is compared in the methods that have both. The methods disagree on it if two put it in opposite orders, each by more than any stated margin, and it's otherwise too close to tell if one is within that margin. Signs are counted likewise. A percentage is null where the mean size is within the margin. Agreement between methods doesn't show that they're right.", "quantities": [{"quantity": "O 1s binding energy from the clean face's vacuum level, in eV", "methods_and_checks": ["Plane-wave PAW DFT in VASP 6.6.1, as the difference of total energies with and without a core hole, corrected on a surface for the hole's periodic images. Each functional takes the same structure, which r²SCAN+rVV10 in our DFT code relaxed, mostly from a learned potential's proposal. Each element's binding energies are tied to one measured line, so the functionals' agreement on their size shows little, and it's their changes between members that test them. The runs have a frozen core, and on our test molecules r²SCAN's 2p shifts of Al, Si, P and S were on average 6 to 7% larger than all-electron PySCF's, by up to 0.6 eV, and some metals' were off by as large a share or more. A small shift whose initial- and final-state parts nearly cancel can be off by a larger one. A member with unlike atoms of an element gives the sort that its note names. Unless the quantity names an element, that atom can be of another element from one member to the next, as the one that binds comes first. Outside metals each face has its own zero, its vacuum level, so a change of binding energy between faces includes that of their potentials, and spectra wouldn't show it as it stands. Members can differ in their site and coverage, and their own records have the known errors."], "members": [{"member": "bare monoclinic HfO₂(001)", "note": "1s of O in Hacac, bonded to C, and to Hf of the surface; its sort is unchecked against measurements", "r²SCAN": 537.41, "HSE06": 537.37, "PBEsol": 537.5}, {"member": "fluorinated monoclinic HfO₂(001), with 7.6 bridging F per nm²", "note": "1s of O in Hacac, bonded to C, and to Hf of the surface; its sort is unchecked against measurements", "r²SCAN": 538.31, "HSE06": 538.3, "PBEsol": 538.34}, {"member": "aminated monoclinic HfO₂(001), with 3.8 bridging NH₂ and 3.8 bridging OH per nm²", "note": "1s of O in Hacac, bonded to C, and to Hf of the surface; its sort is unchecked against measurements", "r²SCAN": 536.86, "HSE06": 536.85, "PBEsol": 536.87}, {"member": "hydroxylated monoclinic HfO₂(001), with 7.6 bridging OH per nm²", "note": "1s of O in Hacac, bonded to C, and to Hf of the surface; its sort is unchecked against measurements", "r²SCAN": 536.94, "HSE06": 536.92, "PBEsol": 536.96}], "agreement": {"margin": 0.1, "all methods": {"on_each_member's_sign": {"agree": 4, "disagree": 0}, "on_each_pair's_order": {"agree": 5, "disagree": 0, "too_close_to_tell": 1}}, "HSE06 against r²SCAN": {"on_each_member's_sign": {"agree": 4, "disagree": 0}, "on_each_pair's_order": {"agree": 5, "disagree": 0, "too_close_to_tell": 1}, "mean_difference": -0.02, "mean_absolute_difference_as_percent_of_the_mean_size": 0.0, "mean_absolute_difference_in_changes_between_members_as_percent_of_their_mean_size": 2.1}, "PBEsol against r²SCAN": {"on_each_member's_sign": {"agree": 4, "disagree": 0}, "on_each_pair's_order": {"agree": 5, "disagree": 0, "too_close_to_tell": 1}, "mean_difference": 0.0375, "mean_absolute_difference_as_percent_of_the_mean_size": 0.0, "mean_absolute_difference_in_changes_between_members_as_percent_of_their_mean_size": 5.2}}}, {"quantity": "shift from free Hacac's O bonded to C, in eV", "methods_and_checks": ["Plane-wave PAW DFT in VASP 6.6.1, as the difference of total energies with and without a core hole, corrected on a surface for the hole's periodic images. Each functional takes the same structure, which r²SCAN+rVV10 in our DFT code relaxed, mostly from a learned potential's proposal. Each element's binding energies are tied to one measured line, so the functionals' agreement on their size shows little, and it's their changes between members that test them. The runs have a frozen core, and on our test molecules r²SCAN's 2p shifts of Al, Si, P and S were on average 6 to 7% larger than all-electron PySCF's, by up to 0.6 eV, and some metals' were off by as large a share or more. A small shift whose initial- and final-state parts nearly cancel can be off by a larger one. A member with unlike atoms of an element gives the sort that its note names. Unless the quantity names an element, that atom can be of another element from one member to the next, as the one that binds comes first. Outside metals each face has its own zero, its vacuum level, so a change of binding energy between faces includes that of their potentials, and spectra wouldn't show it as it stands. Members can differ in their site and coverage, and their own records have the known errors."], "members": [{"member": "bare monoclinic HfO₂(001)", "note": "1s of O in Hacac, bonded to C, and to Hf of the surface; counted from free Hacac's O bonded to C; its sort is unchecked against measurements", "HSE06": 0.18, "PBEsol": 0.18}, {"member": "fluorinated monoclinic HfO₂(001), with 7.6 bridging F per nm²", "note": "1s of O in Hacac, bonded to C, and to Hf of the surface; counted from free Hacac's O bonded to C; its sort is unchecked against measurements", "r²SCAN": 1.1, "HSE06": 1.12, "PBEsol": 1.01}, {"member": "aminated monoclinic HfO₂(001), with 3.8 bridging NH₂ and 3.8 bridging OH per nm²", "note": "1s of O in Hacac, bonded to C, and to Hf of the surface; counted from free Hacac's O bonded to C; its sort is unchecked against measurements", "r²SCAN": -0.35, "HSE06": -0.34, "PBEsol": -0.46}, {"member": "hydroxylated monoclinic HfO₂(001), with 7.6 bridging OH per nm²", "note": "1s of O in Hacac, bonded to C, and to Hf of the surface; counted from free Hacac's O bonded to C; its sort is unchecked against measurements", "r²SCAN": -0.27, "HSE06": -0.26}]}, {"quantity": "C 1s binding energy from the clean face's vacuum level, in eV", "methods_and_checks": ["Plane-wave PAW DFT in VASP 6.6.1, as the difference of total energies with and without a core hole, corrected on a surface for the hole's periodic images. Each functional takes the same structure, which r²SCAN+rVV10 in our DFT code relaxed, mostly from a learned potential's proposal. Each element's binding energies are tied to one measured line, so the functionals' agreement on their size shows little, and it's their changes between members that test them. The runs have a frozen core, and on our test molecules r²SCAN's 2p shifts of Al, Si, P and S were on average 6 to 7% larger than all-electron PySCF's, by up to 0.6 eV, and some metals' were off by as large a share or more. A small shift whose initial- and final-state parts nearly cancel can be off by a larger one. A member with unlike atoms of an element gives the sort that its note names. Unless the quantity names an element, that atom can be of another element from one member to the next, as the one that binds comes first. Outside metals each face has its own zero, its vacuum level, so a change of binding energy between faces includes that of their potentials, and spectra wouldn't show it as it stands. Members can differ in their site and coverage, and their own records have the known errors."], "members": [{"member": "bare monoclinic HfO₂(001)", "note": "1s of C in Hacac, bonded to O and 2 C, and to O of the surface; its sort is unchecked against measurements", "r²SCAN": 293.58, "HSE06": 293.74, "PBEsol": 293.58}, {"member": "fluorinated monoclinic HfO₂(001), with 7.6 bridging F per nm²", "note": "1s of C in Hacac, bonded to O and 2 C; its own record has a doubt; its sort is unchecked against measurements. Its energy was slow to settle, probably as electrons drifted into a level that the hole pulls down, so every functional's value may include some or all of that transfer.", "HSE06": 293.72, "PBEsol": 293.42}, {"member": "aminated monoclinic HfO₂(001), with 3.8 bridging NH₂ and 3.8 bridging OH per nm²", "note": "1s of C in Hacac, bonded to O and 2 C; its own record has a doubt; its sort is unchecked against measurements. Its energy was slow to settle, probably as electrons drifted into a level that the hole pulls down, so every functional's value may include some or all of that transfer.", "PBEsol": 292.26}, {"member": "hydroxylated monoclinic HfO₂(001), with 7.6 bridging OH per nm²", "note": "1s of C in Hacac, bonded to O and 2 C; its own record has a doubt; its sort is unchecked against measurements. Its energy was slow to settle, probably as electrons drifted into a level that the hole pulls down, so every functional's value may include some or all of that transfer.", "HSE06": 292.78, "PBEsol": 292.38}]}, {"quantity": "shift from free Hacac's C bonded to O and 2 C, in eV", "methods_and_checks": ["Plane-wave PAW DFT in VASP 6.6.1, as the difference of total energies with and without a core hole, corrected on a surface for the hole's periodic images. Each functional takes the same structure, which r²SCAN+rVV10 in our DFT code relaxed, mostly from a learned potential's proposal. Each element's binding energies are tied to one measured line, so the functionals' agreement on their size shows little, and it's their changes between members that test them. The runs have a frozen core, and on our test molecules r²SCAN's 2p shifts of Al, Si, P and S were on average 6 to 7% larger than all-electron PySCF's, by up to 0.6 eV, and some metals' were off by as large a share or more. A small shift whose initial- and final-state parts nearly cancel can be off by a larger one. A member with unlike atoms of an element gives the sort that its note names. Unless the quantity names an element, that atom can be of another element from one member to the next, as the one that binds comes first. Outside metals each face has its own zero, its vacuum level, so a change of binding energy between faces includes that of their potentials, and spectra wouldn't show it as it stands. Members can differ in their site and coverage, and their own records have the known errors."], "members": [{"member": "bare monoclinic HfO₂(001)", "note": "1s of C in Hacac, bonded to O and 2 C, and to O of the surface; counted from free Hacac's C bonded to O and 2 C (the one at 292.87 eV in r²SCAN, 1.31, 1.38 and 1.49 Å from its heavy neighbours); its sort is unchecked against measurements", "r²SCAN": 0.71, "HSE06": 0.73, "PBEsol": 0.71}, {"member": "fluorinated monoclinic HfO₂(001), with 7.6 bridging F per nm²", "note": "1s of C in Hacac, bonded to O and 2 C; counted from free Hacac's C bonded to O and 2 C (the mean of 2 such atoms, at 292.87 eV in r²SCAN); its own record has a doubt; its sort is unchecked against measurements. Its energy was slow to settle, probably as electrons drifted into a level that the hole pulls down, so every functional's value may include some or all of that transfer.", "HSE06": 0.67}, {"member": "aminated monoclinic HfO₂(001), with 3.8 bridging NH₂ and 3.8 bridging OH per nm²", "note": "1s of C in Hacac, bonded to O and 2 C; counted from free Hacac's C bonded to O and 2 C (the mean of 2 such atoms, at 292.87 eV in r²SCAN); its own record has a doubt; its sort is unchecked against measurements. Its energy was slow to settle, probably as electrons drifted into a level that the hole pulls down, so every functional's value may include some or all of that transfer.", "PBEsol": -0.6}, {"member": "hydroxylated monoclinic HfO₂(001), with 7.6 bridging OH per nm²", "note": "1s of C in Hacac, bonded to O and 2 C; counted from free Hacac's C bonded to O and 2 C (the mean of 2 such atoms, at 292.87 eV in r²SCAN); its own record has a doubt; its sort is unchecked against measurements. Its energy was slow to settle, probably as electrons drifted into a level that the hole pulls down, so every functional's value may include some or all of that transfer.", "HSE06": -0.27, "PBEsol": -0.47}]}, {"quantity": "shift from free Hacac's O bonded to H and C, in eV", "methods_and_checks": ["Plane-wave PAW DFT in VASP 6.6.1, as the difference of total energies with and without a core hole, corrected on a surface for the hole's periodic images. Each functional takes the same structure, which r²SCAN+rVV10 in our DFT code relaxed, mostly from a learned potential's proposal. Each element's binding energies are tied to one measured line, so the functionals' agreement on their size shows little, and it's their changes between members that test them. The runs have a frozen core, and on our test molecules r²SCAN's 2p shifts of Al, Si, P and S were on average 6 to 7% larger than all-electron PySCF's, by up to 0.6 eV, and some metals' were off by as large a share or more. A small shift whose initial- and final-state parts nearly cancel can be off by a larger one. A member with unlike atoms of an element gives the sort that its note names. Unless the quantity names an element, that atom can be of another element from one member to the next, as the one that binds comes first. Outside metals each face has its own zero, its vacuum level, so a change of binding energy between faces includes that of their potentials, and spectra wouldn't show it as it stands. Members can differ in their site and coverage, and their own records have the known errors."], "members": [{"member": "bare monoclinic HfO₂(001)", "note": "1s of O in Hacac, bonded to H and C, and to Hf of the surface; counted from free Hacac's O bonded to H and C; its sort is unchecked against measurements", "r²SCAN": -0.23, "HSE06": -0.18, "PBEsol": -0.23}, {"member": "fluorinated monoclinic HfO₂(001), with 7.6 bridging F per nm²", "note": "1s of O in Hacac, bonded to H and C; counted from free Hacac's O bonded to H and C; its sort is unchecked against measurements", "r²SCAN": 0.93, "HSE06": 0.98, "PBEsol": 0.83}, {"member": "aminated monoclinic HfO₂(001), with 3.8 bridging NH₂ and 3.8 bridging OH per nm²", "note": "1s of O in Hacac, bonded to H and C; counted from free Hacac's O bonded to H and C; its sort is unchecked against measurements", "r²SCAN": -0.05, "HSE06": -0.02, "PBEsol": -0.18}, {"member": "hydroxylated monoclinic HfO₂(001), with 7.6 bridging OH per nm²", "note": "1s of O in Hacac, bonded to H and C; counted from free Hacac's O bonded to H and C; its sort is unchecked against measurements", "r²SCAN": -0.67, "HSE06": -0.67, "PBEsol": -0.74}], "agreement": {"margin": 0.1, "all methods": {"on_each_member's_sign": {"agree": 3, "disagree": 0, "too_close_to_tell": 1}, "on_each_pair's_order": {"agree": 5, "disagree": 0, "too_close_to_tell": 1}}, "HSE06 against r²SCAN": {"on_each_member's_sign": {"agree": 3, "disagree": 0, "too_close_to_tell": 1}, "on_each_pair's_order": {"agree": 6, "disagree": 0}, "mean_difference": 0.0325, "mean_absolute_difference_as_percent_of_the_mean_size": 6.9, "mean_absolute_difference_in_changes_between_members_as_percent_of_their_mean_size": 3.4}, "PBEsol against r²SCAN": {"on_each_member's_sign": {"agree": 3, "disagree": 0, "too_close_to_tell": 1}, "on_each_pair's_order": {"agree": 5, "disagree": 0, "too_close_to_tell": 1}, "mean_difference": -0.075, "mean_absolute_difference_as_percent_of_the_mean_size": 16.0, "mean_absolute_difference_in_changes_between_members_as_percent_of_their_mean_size": 8.4}}}, {"quantity": "shift from free Hacac's C bonded to H and 2 C, in eV", "methods_and_checks": ["Plane-wave PAW DFT in VASP 6.6.1, as the difference of total energies with and without a core hole, corrected on a surface for the hole's periodic images. Each functional takes the same structure, which r²SCAN+rVV10 in our DFT code relaxed, mostly from a learned potential's proposal. Each element's binding energies are tied to one measured line, so the functionals' agreement on their size shows little, and it's their changes between members that test them. The runs have a frozen core, and on our test molecules r²SCAN's 2p shifts of Al, Si, P and S were on average 6 to 7% larger than all-electron PySCF's, by up to 0.6 eV, and some metals' were off by as large a share or more. A small shift whose initial- and final-state parts nearly cancel can be off by a larger one. A member with unlike atoms of an element gives the sort that its note names. Unless the quantity names an element, that atom can be of another element from one member to the next, as the one that binds comes first. Outside metals each face has its own zero, its vacuum level, so a change of binding energy between faces includes that of their potentials, and spectra wouldn't show it as it stands. Members can differ in their site and coverage, and their own records have the known errors."], "members": [{"member": "bare monoclinic HfO₂(001)", "note": "1s of C in Hacac, bonded to H and 2 C; counted from free Hacac's C bonded to H and 2 C; its sort is unchecked against measurements", "r²SCAN": -0.73, "HSE06": -0.71, "PBEsol": -0.71}, {"member": "fluorinated monoclinic HfO₂(001), with 7.6 bridging F per nm²", "note": "1s of C in Hacac, bonded to H and 2 C; counted from free Hacac's C bonded to H and 2 C; its sort is unchecked against measurements", "r²SCAN": 0.63, "HSE06": 0.66, "PBEsol": 0.55}, {"member": "aminated monoclinic HfO₂(001), with 3.8 bridging NH₂ and 3.8 bridging OH per nm²", "note": "1s of C in Hacac, bonded to H and 2 C; counted from free Hacac's C bonded to H and 2 C; its sort is unchecked against measurements", "r²SCAN": -0.26, "HSE06": -0.21, "PBEsol": -0.35}, {"member": "hydroxylated monoclinic HfO₂(001), with 7.6 bridging OH per nm²", "note": "1s of C in Hacac, bonded to H and 2 C; counted from free Hacac's C bonded to H and 2 C; its sort is unchecked against measurements", "r²SCAN": -0.33, "HSE06": -0.3, "PBEsol": -0.41}], "agreement": {"margin": 0.1, "all methods": {"on_each_member's_sign": {"agree": 4, "disagree": 0}, "on_each_pair's_order": {"agree": 5, "disagree": 0, "too_close_to_tell": 1}}, "HSE06 against r²SCAN": {"on_each_member's_sign": {"agree": 4, "disagree": 0}, "on_each_pair's_order": {"agree": 5, "disagree": 0, "too_close_to_tell": 1}, "mean_difference": 0.0325, "mean_absolute_difference_as_percent_of_the_mean_size": 6.7, "mean_absolute_difference_in_changes_between_members_as_percent_of_their_mean_size": 2.2}, "PBEsol against r²SCAN": {"on_each_member's_sign": {"agree": 4, "disagree": 0}, "on_each_pair's_order": {"agree": 5, "disagree": 0, "too_close_to_tell": 1}, "mean_difference": -0.0575, "mean_absolute_difference_as_percent_of_the_mean_size": 13.8, "mean_absolute_difference_in_changes_between_members_as_percent_of_their_mean_size": 8.0}}}, {"quantity": "shift from free Hacac's C bonded to 3 H and C, in eV", "methods_and_checks": ["Plane-wave PAW DFT in VASP 6.6.1, as the difference of total energies with and without a core hole, corrected on a surface for the hole's periodic images. Each functional takes the same structure, which r²SCAN+rVV10 in our DFT code relaxed, mostly from a learned potential's proposal. Each element's binding energies are tied to one measured line, so the functionals' agreement on their size shows little, and it's their changes between members that test them. The runs have a frozen core, and on our test molecules r²SCAN's 2p shifts of Al, Si, P and S were on average 6 to 7% larger than all-electron PySCF's, by up to 0.6 eV, and some metals' were off by as large a share or more. A small shift whose initial- and final-state parts nearly cancel can be off by a larger one. A member with unlike atoms of an element gives the sort that its note names. Unless the quantity names an element, that atom can be of another element from one member to the next, as the one that binds comes first. Outside metals each face has its own zero, its vacuum level, so a change of binding energy between faces includes that of their potentials, and spectra wouldn't show it as it stands. Members can differ in their site and coverage, and their own records have the known errors."], "members": [{"member": "bare monoclinic HfO₂(001)", "note": "1s of C in Hacac, bonded to 3 H and C; counted from free Hacac's C bonded to 3 H and C (the one at 291.21 eV in r²SCAN, 1.49 Å from its heavy neighbour); its sort is unchecked against measurements. Of its like atoms that share a line, only the one with the hole gives the shift. They differ in the gas, so a step to another member can include a change of atom.", "r²SCAN": -1.13, "HSE06": -1.14, "PBEsol": -1.1}, {"member": "fluorinated monoclinic HfO₂(001), with 7.6 bridging F per nm²", "note": "1s of C in Hacac, bonded to 3 H and C; counted from free Hacac's C bonded to 3 H and C (the one at 290.88 eV in r²SCAN, 1.50 Å from its heavy neighbour); its sort is unchecked against measurements. Of its like atoms that share a line, only the one with the hole gives the shift. They differ in the gas, so a step to another member can include a change of atom.", "r²SCAN": 0.3, "HSE06": 0.32, "PBEsol": 0.21}, {"member": "aminated monoclinic HfO₂(001), with 3.8 bridging NH₂ and 3.8 bridging OH per nm²", "note": "1s of C in Hacac, bonded to 3 H and C; the mean of 1 at -0.61 and 1 at -0.18 in r²SCAN; counted from free Hacac's C bonded to 3 H and C (the one at 290.88 eV in r²SCAN, 1.50 Å from its heavy neighbour) and free Hacac's C bonded to 3 H and C (the one at 291.21 eV in r²SCAN, 1.49 Å from its heavy neighbour); its sort is unchecked against measurements", "r²SCAN": -0.4, "PBEsol": -0.49}, {"member": "hydroxylated monoclinic HfO₂(001), with 7.6 bridging OH per nm²", "note": "1s of C in Hacac, bonded to 3 H and C; the mean of 1 at -0.77 and 1 at -0.27 in r²SCAN; counted from free Hacac's C bonded to 3 H and C (the one at 290.88 eV in r²SCAN, 1.50 Å from its heavy neighbour) and free Hacac's C bonded to 3 H and C (the one at 291.21 eV in r²SCAN, 1.49 Å from its heavy neighbour); its sort is unchecked against measurements", "r²SCAN": -0.52, "HSE06": -0.48, "PBEsol": -0.59}]}, {"quantity": "shift from the substrate's own line, of a surface atom that the species has changed, in eV", "methods_and_checks": ["Plane-wave PAW DFT in VASP 6.6.1, as the difference of total energies with and without a core hole, corrected on a surface for the hole's periodic images. Each functional takes the same structure, which r²SCAN+rVV10 in our DFT code relaxed, mostly from a learned potential's proposal. Each element's binding energies are tied to one measured line, so the functionals' agreement on their size shows little, and it's their changes between members that test them. The runs have a frozen core, and on our test molecules r²SCAN's 2p shifts of Al, Si, P and S were on average 6 to 7% larger than all-electron PySCF's, by up to 0.6 eV, and some metals' were off by as large a share or more. A small shift whose initial- and final-state parts nearly cancel can be off by a larger one. A member with unlike atoms of an element gives the sort that its note names. Unless the quantity names an element, that atom can be of another element from one member to the next, as the one that binds comes first. Outside metals each face has its own zero, its vacuum level, so a change of binding energy between faces includes that of their potentials, and spectra wouldn't show it as it stands. Members can differ in their site and coverage, and their own records have the known errors."], "members": [{"member": "bare monoclinic HfO₂(001)", "note": "4f7/2 of surface Hf bonded to 4 O, and to O of the species; its sort is unchecked against measurements", "r²SCAN": -0.25, "HSE06": -0.23, "PBEsol": -0.22}, {"member": "fluorinated monoclinic HfO₂(001), with 7.6 bridging F per nm²", "note": "4f7/2 of surface Hf bonded to 4 O and 2 F, and to O of the species; its sort is unchecked against measurements", "r²SCAN": 0.12, "HSE06": 0.13, "PBEsol": 0.12}, {"member": "aminated monoclinic HfO₂(001), with 3.8 bridging NH₂ and 3.8 bridging OH per nm²", "note": "4f7/2 of surface Hf bonded to 5 O and N, and to O of the species; its sort is unchecked against measurements", "r²SCAN": -0.04, "HSE06": -0.03, "PBEsol": -0.03}, {"member": "hydroxylated monoclinic HfO₂(001), with 7.6 bridging OH per nm²", "note": "4f7/2 of surface Hf bonded to 6 O, and to O of the species; its sort is unchecked against measurements", "r²SCAN": 0.02, "HSE06": 0.04, "PBEsol": 0.02}], "agreement": {"margin": 0.1, "all methods": {"on_each_member's_sign": {"agree": 2, "disagree": 0, "too_close_to_tell": 2}, "on_each_pair's_order": {"agree": 4, "disagree": 0, "too_close_to_tell": 2}}, "HSE06 against r²SCAN": {"on_each_member's_sign": {"agree": 2, "disagree": 0, "too_close_to_tell": 2}, "on_each_pair's_order": {"agree": 4, "disagree": 0, "too_close_to_tell": 2}, "mean_difference": 0.015, "mean_absolute_difference_as_percent_of_the_mean_size": 14.0, "mean_absolute_difference_in_changes_between_members_as_percent_of_their_mean_size": 3.4}, "PBEsol against r²SCAN": {"on_each_member's_sign": {"agree": 2, "disagree": 0, "too_close_to_tell": 2}, "on_each_pair's_order": {"agree": 4, "disagree": 0, "too_close_to_tell": 2}, "mean_difference": 0.01, "mean_absolute_difference_as_percent_of_the_mean_size": 9.3, "mean_absolute_difference_in_changes_between_members_as_percent_of_their_mean_size": 8.5}}}]}